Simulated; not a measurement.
{"formula": "C5H5BF4KNO", "space_group": "Pbcm", "property": "lattice thermal conductivity", "of": {"temperature_K": 600}, "method": {"name": "the phonons' Boltzmann equation with three-phonon, four-phonon and isotope scattering, and wave-like tunnelling between branches, on forces from r²SCAN+rVV10", "program": "The DFT code, phono3py 4.13 and FourPhonon 1.3, with our own scripts for the force constants", "known_error": "In our tests near 300 K, some in PBEsol, crystals that were too anharmonic for this method or had imaginary modes came out at 0.3 to 4 times the measured value."}, "notes": ["An element's sites are numbered in the order in which the structure lists them.", "Wavevectors q are in the reciprocal axes of the conventional cell.", "The remaining notes are on the crystal's structure and ground state.", "The gap in r²SCAN+rVV10 is typically 20 to 30% too narrow, by our tests."], "caution": "Some of these results are doubtful; see the notes after them.", "values": {"conductivity_W_per_m_K": null}, "structure": {"cell": {"a": 8.5, "b": 13.686, "c": 6.859}, "sites": [["K", "4d", 0.027, 0.19, 0.25], ["B", "4d", 0.1729, 0.425, 0.25], ["C", "4d", 0.3165, 0.9701, 0.25], ["C", "4d", 0.3592, 0.4469, 0.25], ["C", "4d", 0.4231, 0.5408, 0.25], ["C", "4d", 0.4152, 0.0502, 0.25], ["C", "4d", 0.4662, 0.3697, 0.25], ["O", "4c", 0.7963, 0.25, 0], ["N", "4d", 0.3771, 0.8799, 0.25], ["H", "4d", 0.1893, 0.978, 0.25], ["H", "4d", 0.3487, 0.6053, 0.25], ["H", "4d", 0.4243, 0.2948, 0.25], ["H", "8e", 0.2717, 0.7096, 0.5818], ["F", "4d", 0.0836, 0.5112, 0.25], ["F", "4d", 0.3503, 0.1403, 0.25], ["F", "8e", 0.1297, 0.1323, 0.5851]], "relaxed_in": "r²SCAN+rVV10", "starting_structure": "a measured one from the Crystallography Open Database"}, "ground_state": {"method": "r²SCAN+rVV10", "program": "dft", "energy_above_hull_meV_per_atom": 268, "magnetic_order": "none"}, "notes_on_the_results": {"notes": ["The conductivity isn't settled, since at 600 K the calculated widths of its phonons are on average 53.6% of their frequencies, counting none as over 100%, and we trust this perturbation theory only up to 8%. Without four-phonon scattering, whose calculated rates are unsure once they are so high, the mean width would be 13.9%. The fitted force constants give no imaginary phonon.", "The mesh of phonons is too coarse for it. The solution itself came to 2.40 W/(m K), as a mean over directions. That and the figures below may be far off, and count as no values. In our tests, crystals that were too anharmonic mostly came out at 0.4 to 0.9 times their measured conductivities, but CuI at 4 times. The force constants were fitted to the forces in 36 randomly displaced supercells, with Born charges found by perturbation theory with r²SCAN.", "By direction, the solution came to 2.96 W/(m K) along a, 3.16 along b and 1.07 along c.", "The heat capacity is 2.66 MJ/(m³ K). In displacements as large as classical thermal motion's, the cubic forces are 19% of the harmonic ones. The strongest bonds set that figure, which says little of a loosely held atom. Over all the modes, most of which carry little heat, the phonons' widths are on average 53.6% of their frequencies, and would be 13.9% without four-phonon scattering. Four-phonon collisions make 51% of the scattering of those that carry the heat.", "Half of the heat is carried by phonons below 42 cm⁻¹, and nine tenths below 486, in a spectrum that reaches 3535 and whose widest gap runs from 1650 to 3150. Half is carried by free paths of over 0.21 nm, in modes that hold 0.65% of the heat capacity. Half is carried by phonons that are faster than 1.6 km/s, and half by those that live longer than 0.19 ps. These medians follow whichever modes still carry the heat, so more scattering can raise them. Those figures are of the mean over directions. In the worst one, half of the heat is carried by modes that hold 1.2% of the heat capacity, and the carriers' velocities have a median component that way of 1.1 km/s, and their lifetimes a median of 0.12 ps. In the best, those are 0.06%, 1.6 km/s and 0.36 ps.", "By frequency, in steps of 100 cm⁻¹ from zero, the shares of the heat are 71, 14, 3, 1, 1, 3, 1, 0, 1 and 1%, with 4% above 1000. By branch, counted from the lowest at each wavevector, the first 6 carry 31, 8, 2, 3, 1 and 7%, and the other 210 together 48%.", "These are the 8 modes with the largest shares of the heat on this mesh of 45 wavevectors, each with its number of equivalent wavevectors, its frequency, speed and lifetime, and their joint share: branch 1 at q = (0, 1/3, 0), ×2, 14 cm⁻¹, 1.6 km/s, 5.5 ps, 24.6%; branch 2 at q = (0, 0, 1/5), ×2, 15 cm⁻¹, 1.6 km/s, 0.94 ps, 5.1%; branch 6 at q = (1/3, 0, 1/5), ×4, 42 cm⁻¹, 1.8 km/s, 0.26 ps, 3.9%; branch 2 at q = (0, 1/3, 0), ×2, 19 cm⁻¹, 2.3 km/s, 0.27 ps, 2.4%; branch 1 at q = (0, 1/3, 1/5), ×4, 21 cm⁻¹, 1.9 km/s, 0.19 ps, 2.4%; branch 4 at q = (0, 1/3, 1/5), ×4, 34 cm⁻¹, 1.6 km/s, 0.26 ps, 2.3%; branch 6 at q = (0, 0, 1/5), ×2, 36 cm⁻¹, 2.7 km/s, 0.12 ps, 1.8%; branch 10 at q = (0, 1/3, 2/5), ×4, 55 cm⁻¹, 1.9 km/s, 0.18 ps, 1.8%. The modes nearest Γ also stand for the longer waves that the mesh misses, so their shares, and those of the lowest frequencies, depend on the mesh. The four-phonon rates are sampled at random, so the lifetime and share of a mode that is scattered mostly that way can be far off.", "It would be 3% higher without four-phonon scattering, the same with one isotope of each element, and the same by relaxation times, which treat every collision as resisting the flow. Tunnelling between modes gives 99% of it, or 2.4 W/(m K), which is left out of the shares of the heat above. In grains of 100 nm, whose walls scatter every phonon, it is 2.40 W/(m K), or 100% as much. That includes 2.4 W/(m K) of tunnelling, which was calculated again with the walls' scattering added to the modes' widths. Of the heat in those grains, tunnelling aside, half is carried below 42 cm⁻¹ and nine tenths below 553, and the lowest three branches carry 39%. With tunnelling, the conductivity within such a grain is 2.96 W/(m K) along a, 3.16 along b and 1.07 along c. Tunnelling isn't calculated again for the mean values without four-phonon scattering and with one isotope of each element, but is held at 2.4 W/(m K).", "By the fitted force constants, the lowest optical mode at Γ is 24 cm⁻¹, with 41% of its kinetic energy on F (19% on F3 and 16% on F1), 24% on N and 24% on C (15% on C5); and the lowest mode of the waves that double the cell, at q = (1/2, 0, 0), is 10 cm⁻¹, moving the atoms mostly along c, with 61% of its kinetic energy on F (26% on F3 and 23% on F1) and 19% on K. Under 40 cm⁻¹ the fit can be off by tens of cm⁻¹, and can hide a weak instability. A mode can be low because its atoms are heavy, so these shares needn't show which atom is held most loosely.", "At 600 K its phonons are strongly damped. Heat then also shifts their frequencies, which is left out, and can change the value by a third or more. The widths and the four-phonon share may be too high, and the conductivity too low, since the crystal has stiff bonds, with phonons up to 3535 cm⁻¹, and where such bonds swing, as in a molecular ion, this method can overstate four-phonon scattering. Hydrogen's zero-point motion is large, and its effect on the force constants is left out. In our test, r²SCAN gave LiH 1.5 times its measured conductivity, and NaH 3 times a pressed pellet's.", "In its harmonic spectrum, by frozen waves, a mode at Γ or on the zone's boundary is too soft, beside the calculation's noise, to be sure of its frequency or that it's real."]}, "run_times": {"this_property": ["Drawing of randomly displaced supercells: 13 s on 4 vCPUs (AMD EPYC).", "r²SCAN+rVV10 single point, 40 runs: from 8 s (216 atoms, 2 k-points) to 86 s (360 atoms, 4 k-points) on 16 vCPUs, summing to 23 min.", "r²SCAN DFPT permittivity and Born charges with their ground state (72 atoms, 18 k-points, further k-points of its own for the field's response): 22 s on 16 vCPUs (AMD EPYC).", "phono3py and FourPhonon, phonon Boltzmann transport with three-phonon scattering and randomly sampled four-phonon processes, after a fit of force constants to given forces (72 atoms, 45 three-phonon q-points): 16 min on 16 vCPUs (AMD EPYC).", "Together these used 10 vCPU-hours."]}}